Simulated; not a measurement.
{"formula": "KPbIF2", "space_group": "Cmcm", "property": "orbital make-up of the electronic states", "method": {"name": "r²SCAN, with Löwdin's projections of the states", "program": "our DFT code", "known_error": "In our tests on 61 crystals, our DFT code and VASP agreed within 0.05 eV on a centre and 1 point on a share nine times in ten, but another choice of orbitals often changes a share by 10 to 60% of itself, and typically moves a centre by 0.1 eV, or by 0.3 for an early metal's d and 0.7 for a metal's p."}, "notes": ["Our DFT code projects the states on free atoms' orbitals, made orthogonal by Löwdin's method, and our own script averages over energy, so counts and shares are approximate.", "A shell's centre is the mean energy of the middle 80% of its filled states, over all its element's atoms, and its marks are the means around their 10% and 90% points. Its count includes its share of the bonds, so a formally empty shell has one too.", "What a shell has below the lowest energy that is counted, as in the 2s bands of N, O and F, is left out, so its count can be short.", "Energies are from the valence-band top, and states are counted down to −12 eV, or −17 for K 3p and Pb 6s. A shell may have gaps between its marks, so its centre is a mean and needn't be a level. Weight in a distant band can pull a mark far out, and the centre too.", "The shares of the highest filled and the lowest empty state are means over any states that are degenerate with them. Those within 0.3 eV can differ, since a flatter band nearby can outweigh that state.", "The rest of the states lies in shells that aren't named, such as most elements' outer s, or in no orbital, as between the atoms. Most metals' empty p shells aren't projected on, so their neighbours' counts and shares take in part of that weight.", "These states are calculated without spin–orbit coupling, which would split I 5p and Pb 6p.", "The remaining notes are on the crystal's structure and ground state.", "Without spin–orbit coupling, the gap in r²SCAN of a halide of Tl or Pb is typically about 10% too narrow.", "With spin–orbit coupling a gap in r²SCAN is usually too narrow, so it needn't be nearer the real one than the gap without."], "values": {"filled_shells": {"K 3p": {"electrons_per_atom": 6.0, "centre_eV": -12.0, "lower_mark_eV": -12.1, "upper_mark_eV": -11.9}, "Pb 6s": {"electrons_per_atom": 1.9, "centre_eV": -5.92, "lower_mark_eV": -7.7, "upper_mark_eV": -1.1}, "Pb 6p": {"electrons_per_atom": 0.9, "centre_eV": -3.38, "lower_mark_eV": -6.1, "upper_mark_eV": -1.0}, "I 5p": {"electrons_per_atom": 5.5, "centre_eV": -0.77, "lower_mark_eV": -1.8, "upper_mark_eV": -0.2}, "F 2p": {"electrons_per_atom": 5.7, "centre_eV": -3.58, "lower_mark_eV": -5.1, "upper_mark_eV": -2.8}}, "shares_within_0.3_eV_of_the_valence_band_top_percent": {"I 5p": 94, "F 2p": 2, "Pb 6s": 2, "Pb 6p": 1, "the rest": 1}, "shares_within_0.3_eV_of_the_conduction_band_bottom_percent": {"Pb 6p": 71, "F 2p": 5, "I 5p": 1, "the rest": 22}, "shares_of_the_highest_filled_state_percent": {"I 5p": 99, "the rest": 1}, "shares_of_the_lowest_empty_state_percent": {"Pb 6p": 68, "F 2p": 5, "I 5p": 1, "the rest": 27}}, "structure": {"cell": {"a": 6.23, "b": 13.409, "c": 5.973}, "sites": [["K", "4c", 0, 0.0965, 0.25], ["Pb", "4c", 0, 0.4055, 0.25], ["I", "4c", 0, 0.7571, 0.25], ["F", "8e", 0.2827, 0, 0]], "relaxed_in": "r²SCAN", "starting_structure": "a calculated one from the Open Quantum Materials Database"}, "ground_state": {"method": "r²SCAN", "program": "our DFT code", "energy_above_hull_meV_per_atom": 0, "magnetic_order": "none"}, "notes_on_the_results": {"notes": ["The highest energy at which K 3p holds most of the states is −11.90 eV, and the next band begins 0.70 eV above that."]}, "run_times": {"this_property": ["Our DFT code, r²SCAN single point with density of states (10 atoms, 5×5×5 k-mesh, 10×10×10 k-mesh for the density of states): 22 s on 16 vCPUs (Intel Xeon)."]}}